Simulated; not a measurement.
{"formula": "ZnSe", "space_group": "F-43m", "property": "a dopant's or impurity's charge states, levels and formation energy", "of": {"defect": "Hf on Zn's site"}, "series": ["Guests on Zn's site in ZnSe (F-43m)", "Hf on Zn's site in different crystals"], "results": {"r²SCAN": {"method": {"name": "r²SCAN supercell at one k-point, searched from several starting structures in PBEsol, corrected for its size, and set against HSE06's band edges, with the energies of the states that are stable or nearly so from a larger supercell of 128 atoms", "program": "VASP 6.6.1 for the supercells and the alignment of the band edges, and our DFT code for the host's permittivities, gap in HSE06 and competing phases, with our own scripts for the search, the relaxations and the size correction", "known_error": "As it's run here, against 33 measured levels of 4d and 5d metals on a site (21 in Si or Ge), this method was 0.18 eV off on average, or 14% of the gap (35% at worst), and mostly too high, where guessing mid-gap is 26% off. Any that it didn't find in the gap (5) count as at its edge. That passed our mark. The tests of the method as it's run here weren't blind: the calculation, and our rules for which values count, were refined after results on those cases had been seen, though nothing was fitted to them. Formation energies were checked only for 8 interstitial 3d metals in Si, and were 0.43 eV (16%) from measured ones on average, and mostly too low.", "formation_energies": "They are VASP's, all raised by 0.02 eV, which is our DFT code's difference from it on single points at a charge of +2, each with its own elements. That is because VASP's PAW files here are lighter."}, "values": {"host_band_gap_in_HSE06_eV": 2.42, "stable_charges": [2, 1, 0], "further_charges_may_be_stable": true, "transition_levels": [{"charges": "+2/+1", "rests_on": "the carrier's orbital in the distorted cell without it, which avoids self-interaction", "above_valence_band_eV": 1.66, "below_conduction_band_eV": 0.76, "kind": "electron localised at the defect"}, {"charges": "+1/0", "above_valence_band_eV": null, "below_conduction_band_eV": null}], "formation_energy_with_fermi_level_at_valence_band_top_eV": {"+2": -1.11, "+1": 0.54, "0": null}, "formation_energy_with_fermi_level_in_mid_gap_eV": 1.31, "growth_for_these_energies": {"favours_the_defect": "most", "chemical_potentials_from_elements_at_0_K_eV": {"Hf": -1.25, "Zn": 0.0}, "in_equilibrium_with": ["elemental Zn", "solid HfSe₂ from the Materials Project"]}, "unpaired_electrons": {"+2": 0, "+1": 1}, "capture_of_a_carrier": {"charge_before": 1, "captures": "hole", "zero_phonon_line_eV": 1.66, "relaxation_energy_eV": 0.26, "mean_phonon_energy_meV": 24, "huang_rhys_factor": 10.9, "classical_barrier_to_nonradiative_capture_eV": 1.84, "emission_peak_if_radiative_eV": 1.4, "emission_width_at_300_K_eV": 0.28}}, "bader_charges": {"method": "Bader's partition of r²SCAN's density in our DFT code, on VASP's structures and spins, in units of e. They are usually much smaller than formal charges.", "by_the_cell's_charge": {"+2": {"guest": 2.06, "atom_that_it_replaces": 0.84, "nearest_neighbours": [{"element": "Se", "count": 4, "mean_charge": -0.93, "in_the_perfect_crystal": -0.84}]}}}, "second_code": {"method": "Our DFT code repeated the stable states in r²SCAN as single points on VASP's structures and spins, with its own PAW files and its own energies of the elements. It then searched each for a lower electronic state, with the spin free and the atoms held. The structures, the band edges, any change in a larger supercell and any hydrogen-like estimate are taken from the first calculation, so those aren't checked. For a localised carrier only the closed shell at its structure was repeated, since its energy is taken from that.", "levels_above_valence_band": {"(+2/+1)": {"VASP_eV": 1.66, "dft_eV": 1.66, "difference_as_percent_of_the_gap": 0.1}}, "formation_energy_from_the_elements_in_mid_gap": {"VASP_eV": 0.04, "dft_eV": 0.06}, "search_by_charge": {"+2": "It found no state more than 0.05 eV lower."}}}, "HSE06": {"method": {"name": "HSE06 supercell at one k-point, with the atoms relaxed from where r²SCAN left them after a search in PBEsol, and corrected for its size, with r²SCAN's changes of energy in a larger supercell of 128 atoms", "program": "Our DFT code, after the semilocal runs in VASP 6.6.1, with our own scripts for the search, the relaxations and the size correction", "known_error": "As it's run here, against 33 measured levels of 4d and 5d metals on a site (21 in Si or Ge), this method was 0.12 eV off on average, or 10% of the gap (32% at worst), and mostly too high, where guessing mid-gap is 26% off. Any that it didn't find in the gap (6) count as at its edge. That passed our mark. The tests of the method as it's run here weren't blind: the calculation, and our rules for which values count, were refined after results on those cases had been seen, though nothing was fitted to them."}, "values": {"host_band_gap_eV": 2.42, "stable_charges": [2, 1, 0], "further_charges_may_be_stable": true, "transition_levels": [{"charges": "+2/+1", "above_valence_band_eV": 1.76, "below_conduction_band_eV": 0.66}, {"charges": "+1/0", "above_valence_band_eV": null, "below_conduction_band_eV": null}], "capture_of_a_carrier": {"charge_before": 1, "captures": "hole", "zero_phonon_line_eV": 1.76, "relaxation_energy_eV": 0.31, "mean_phonon_energy_meV": 25, "huang_rhys_factor": 12.5, "classical_barrier_to_nonradiative_capture_eV": 1.7, "emission_peak_if_radiative_eV": 1.45, "emission_width_at_300_K_eV": 0.31}}}, "DD-RSH-CAM": {"method": {"name": "DD-RSH-CAM supercell at one k-point, with the atoms relaxed from where r²SCAN left them after a search in PBEsol, and corrected for its size, with r²SCAN's changes of energy in a larger supercell of 128 atoms", "program": "Our DFT code, after the semilocal runs in VASP 6.6.1, with our own scripts for the search, the relaxations and the size correction", "known_error": "As it's run here, against 31 measured levels of 4d and 5d metals on a site (21 in Si or Ge), this method was 0.17 eV off on average, or 13% of the gap (32% at worst), and mostly too high, where guessing mid-gap is 25% off. Any that it didn't find in the gap (6) count as at its edge. That passed our mark. It gave no value for 2 more. The tests of the method as it's run here weren't blind: the calculation, and our rules for which values count, were refined after results on those cases had been seen, though nothing was fitted to them."}, "values": {"host_band_gap_eV": 3.08, "stable_charges": [2, 1, 0], "transition_levels": [{"charges": "+2/+1", "above_valence_band_eV": 2.06, "below_conduction_band_eV": 1.02}, {"charges": "+1/0", "above_valence_band_eV": 2.88, "below_conduction_band_eV": 0.2}], "capture_of_a_carrier": {"charge_before": 1, "captures": "hole", "zero_phonon_line_eV": 2.06, "relaxation_energy_eV": 0.34, "mean_phonon_energy_meV": 26, "huang_rhys_factor": 13.0, "classical_barrier_to_nonradiative_capture_eV": 2.2, "emission_peak_if_radiative_eV": 1.72, "emission_width_at_300_K_eV": 0.32}}}}, "agreement": "The functionals r²SCAN, HSE06 and DD-RSH-CAM agree that this defect can turn positive (a donor level), and that it is stable at a charge of +2, +1 and 0. A level counts here however deep it is, and needn't dope the crystal. Further charges may be stable in r²SCAN and HSE06. The one level that can be compared is (+2/+1): r²SCAN, HSE06 and DD-RSH-CAM put it 69%, 73% and 67% of the way up their gaps, and differ by 6% of the gap. Levels that aren't settled in r²SCAN and HSE06 are left out of this comparison, and may differ more. These results aren't independent: the hybrids start from r²SCAN's structures and spins, or from each other's, and try no other charge, and r²SCAN takes HSE06's band edges.", "formation_energy_from_the_elements_in_mid_gap": {"about": "The guest comes from its element at 0 K, and any atom that it replaces returns to its own, so no compound limits their chemical potentials. The Fermi level is in the middle of HSE06's gap, and each method has its own lowest charge there. The elements have r²SCAN's structures and magnetic orders in each method, but for weak moments and moves worth under 0.05 eV, and any change that r²SCAN found in a larger supercell is added in each. Unless it's noted otherwise, the r²SCAN and rev-vdW-DF2 values are VASP's, shifted by our DFT code's difference from it on single points in r²SCAN. The HSE06 value comes from the same code and supercells as its levels, with no dispersion forces. The rev-vdW-DF2 value comes from single points in VASP on r²SCAN's structures and spins, at each charge within 0.5 eV of the lowest in r²SCAN. HSE06's and rev-vdW-DF2's formation energies haven't been checked against measurements. HSE06's value rests on elemental Hf, and a hybrid is poorly suited to a metal with partly filled d bands.", "r²SCAN": {"program": "VASP, shifted towards our DFT code", "charge": 2, "energy_eV": 0.06}, "HSE06": {"program": "our DFT code", "charge": 2, "energy_eV": 0.19, "by_charge_with_fermi_level_at_valence_band_top_eV": {"+2": -2.23, "+1": -0.47}}, "rev-vdW-DF2": {"program": "VASP, shifted towards our DFT code", "charge": 2, "energy_eV": 0.23}, "agreement": {"on_the_sign": "too near zero to tell", "spread_eV": 0.17, "spread_as_percent_of_the_mean_size": 106}}, "explaining_quantities": {"about": "These are for the first supercell, and the charges that came out stable, except those whose energy is only an estimate. Each functional relaxes from the last one's structure, and stops once it's predicted to gain under 8 meV more (16 in r²SCAN, after its first step), so distances may be a few hundredths of an Å off its own minimum, or still the last one's. One k-point can split bonds that should be equal, by as much as 6% for a soft centre in a narrow gap, and so a splitting of that size doesn't show a real distortion. A guest's move off its site may be false too. Orbitals are Kohn–Sham ones at the supercell's one k-point, which misses the band edges, and count from that functional's own valence-band top with no correction for the cell's charge, so they aren't transition levels. The nearest atoms needn't all be bonded.", "host_band_edges_on_r²SCAN's_structure_with_the_mean_potentials_aligned": {"r²SCAN": {"valence_band_top_eV": 0.0, "conduction_band_bottom_eV": 1.86}, "HSE06": {"valence_band_top_eV": -0.34, "conduction_band_bottom_eV": 2.08}}, "host_static_permittivity_in_r²SCAN_principal_values": [9.5, 9.5, 9.5], "r²SCAN": {"moments_and_shares": "within VASP's atomic spheres", "nearest_atoms_of_the_replaced_atom_Å": {"Se": [2.45, 2.45, 2.46, 2.46]}, "by_charge": {"+2": {"no_atom_moved_in_this_functional": true, "nearest_atoms_Å": {"Se": [2.53, 2.53, 2.53, 2.53]}, "guest_off_its_site_Å": 0.09, "largest_move_of_a_host_atom_Å": 0.13, "the_cell's_moment_μB": 0, "highest_filled_orbital": {"eV": -0.21, "percent_on_the_guest": 1}, "lowest_empty_orbital": {"eV": 1.96, "percent_on_the_guest": 73}}, "+1": {"nearest_atoms_Å": {"Se": [2.55, 2.56, 2.56, 2.56]}, "guest_off_its_site_Å": 0.07, "largest_move_of_a_host_atom_Å": 0.14, "percent_of_the_trapped_carrier_on_the_guest": 75}}}, "HSE06": {"moments_and_shares": "Hirshfeld's and Voronoi's, in our DFT code", "nearest_atoms_of_the_replaced_atom_Å": {"Se": [2.45, 2.45, 2.46, 2.46]}, "by_charge": {"+2": {"nearest_atoms_Å": {"Se": [2.52, 2.52, 2.53, 2.53]}, "guest_off_its_site_Å": 0.07, "largest_move_of_a_host_atom_Å": 0.13, "the_cell's_moment_μB": 0, "highest_filled_orbital": {"eV": -0.25, "percent_on_the_guest": 1}, "lowest_empty_orbital": {"eV": 2.59, "percent_on_the_guest": 56}}, "+1": {"nearest_atoms_Å": {"Se": [2.56, 2.56, 2.57, 2.57]}, "guest_off_its_site_Å": 0.03, "largest_move_of_a_host_atom_Å": 0.13, "the_cell's_moment_μB": 1, "moment_on_the_guest_μB": 0.7, "highest_filled_orbital": {"eV": 1.86, "percent_on_the_guest": 60}, "lowest_empty_orbital": {"eV": 3.04, "percent_on_the_guest": 55}}}}, "DD-RSH-CAM": {"moments_and_shares": "Hirshfeld's and Voronoi's, in our DFT code", "nearest_atoms_of_the_replaced_atom_Å": {"Se": [2.45, 2.45, 2.46, 2.46]}, "by_charge": {"+2": {"nearest_atoms_Å": {"Se": [2.5, 2.51, 2.51, 2.51]}, "guest_off_its_site_Å": 0.07, "largest_move_of_a_host_atom_Å": 0.13, "the_cell's_moment_μB": 0, "highest_filled_orbital": {"eV": -0.25, "percent_on_the_guest": 1}, "lowest_empty_orbital": {"eV": 3.11, "percent_on_the_guest": 54}}, "+1": {"nearest_atoms_Å": {"Se": [2.57, 2.57, 2.57, 2.58]}, "guest_off_its_site_Å": 0.05, "largest_move_of_a_host_atom_Å": 0.16, "the_cell's_moment_μB": 1, "moment_on_the_guest_μB": 0.71, "highest_filled_orbital": {"eV": 1.94, "percent_on_the_guest": 61}, "lowest_empty_orbital": {"eV": 3.54, "percent_on_the_guest": 54}}, "0": {"nearest_atoms_Å": {"Se": [2.58, 2.58, 2.59, 2.59]}, "guest_off_its_site_Å": 0.01, "largest_move_of_a_host_atom_Å": 0.15, "the_cell's_moment_μB": 2, "moment_on_the_guest_μB": 1.28, "highest_filled_orbital": {"eV": 2.67, "percent_on_the_guest": 58}, "lowest_empty_orbital": {"eV": 4.17, "percent_on_the_guest": 3}}}}}, "structure": {"host": {"relaxed_in": "r²SCAN", "relaxed_by": "our DFT code", "cell": {"a": 5.667}, "sites": [["Zn", "4a", 0, 0, 0], ["Se", "4c", 0.25, 0.25, 0.25]], "starting_structure": "a measured one from the Crystallography Open Database"}, "defect_in_r²SCAN": {"supercell_vectors_Å": [[-8.5, 0.0, 8.5], [0.0, 8.5, 8.5], [-8.5, 8.5, 0.0]], "the_16_nearest_atoms_from_the_guest_by_charge_Å": {"+2": [["Se", -1.43, 1.51, -1.43], ["Se", 1.42, 1.53, 1.42], ["Se", -1.51, -1.39, 1.47], ["Se", 1.48, -1.39, -1.51], ["Zn", 0.05, -2.81, 2.89], ["Zn", 2.89, -2.81, 0.05], ["Zn", -0.08, -2.81, -2.92], ["Zn", -2.92, -2.82, -0.09], ["Zn", 2.88, 0.03, 2.88], ["Zn", -2.9, 0.03, -2.9], ["Zn", -2.92, 0.17, 2.89], ["Zn", 2.89, 0.17, -2.92], ["Zn", -0.09, 2.98, 2.88], ["Zn", 2.88, 2.98, -0.09], ["Zn", -2.9, 2.98, 0.06], ["Zn", 0.06, 2.98, -2.91]], "+1": [["Se", 1.5, -1.44, -1.46], ["Se", -1.53, -1.43, 1.47], ["Se", 1.44, 1.54, 1.45], ["Se", -1.47, 1.53, -1.43], ["Zn", 0.01, -2.81, 2.87], ["Zn", -0.05, -2.81, -2.87], ["Zn", 2.88, -2.83, 0.05], ["Zn", 2.86, 0.04, 2.87], ["Zn", -2.91, -2.82, -0.03], ["Zn", -2.89, 0.03, -2.86], ["Zn", 2.87, 0.11, -2.88], ["Zn", -2.9, 0.11, 2.88], ["Zn", 2.85, 2.93, -0.04], ["Zn", 0.03, 2.94, -2.87], ["Zn", -2.88, 2.93, 0.05], ["Zn", -0.06, 2.94, 2.88]]}}}, "notes": {"on all the methods": ["Charges from +2 to −4 were calculated, in a supercell of 54 atoms whose images lie 12.0 Å apart. There, at one mean-value k-point, away from Γ, VASP relaxed 52 defect structures with PBEsol, and then, with r²SCAN, the best at each charge that the defect held. A relaxation stops, often at its first step in the second functional, once it is predicted to gain under 4 meV more in the first or 8 meV in the second (16 after its first step), and that gain is counted. One that runs out of steps may have up to 50 meV left. The size correction (after Kumagai and Oba) uses a static permittivity of 9.5. Of the structures in PBEsol, 12 began from random distortions, at charges of +2, +1 and 0. Where PBEsol left other forms near the best there, the lowest few were relaxed in r²SCAN too. Last, six in PBEsol began from the best structure of a nearby charge. That stage found no clearly lower state that is counted.", "Only the nearest neighbours are listed, so longer bonds may be left out.", "Every value leaves out spin–orbit coupling, which in r²SCAN narrows the host's gap by 0.12 eV (7%). It is strong in the 5d shell of Hf, so any level or spin that involves that shell is less sure.", "The host was relaxed with its symmetry kept. On a coarser k-mesh that both codes took, VASP's gap with the supercell's PAW files differs from our DFT code's in HSE06 by −0.020 eV (−0.8%), and in DD-RSH-CAM by −0.033 eV (−1.1%).", "DD-RSH-CAM's share of exact exchange comes from the electronic permittivity in r²SCAN, and wasn't made self-consistent. Fitted to the screening in the random-phase approximation on r²SCAN's bands, its inverse range is 1.23 Å⁻¹.", "The search can still miss a lower structure. In 91 settled defects of a random sample, twelve further random starting structures at each charge that they held lowered the least energy at some Fermi level by over 0.1 eV in 11, in r²SCAN's first supercell. The median of those falls was 0.4 eV (17% of the gap), and the largest 1.9 eV. Counting unstable charges too, 27 of 424 states fell by over 0.1 eV. This record's values include no such further random structures.", "To scale any error here, 0.1 eV is 4.1% of this crystal's gap in HSE06. The tests and other runs of ours that the methods' notes cite mostly used earlier builds of the programs."], "on r²SCAN": ["Aligned by the mean electrostatic potential, HSE06's valence-band top lies 0.34 eV below r²SCAN's, and its conduction-band bottom 0.22 eV above r²SCAN's, whose gap is 1.86 eV with the supercell's settings. Unless it is said below, a deep level stays put while those edges move, so its depth changes by that edge's shift.", "With r²SCAN, VASP also relaxed the states that are stable or nearly so in a larger supercell, of 128 atoms whose images lie 16.0 Å apart, and corrected them likewise. That changed their energies by −0.01 eV at +2, +0.01 eV at +1, +0.03 eV at +1 with the electron trapped and −0.01 eV at 0. The results include those changes, while the structures and the relaxation that follows a capture are the first cell's. Any other charge takes the change of the nearest one that was repeated without a trapped carrier. Counting from the valence-band top, the first cell alone gave (+2/+1) at 1.62 eV; (+1/0) not settled.", "At the level (+2/+1) the electron is localised on a single Hf (one with 4 Se neighbours). Its energy is taken from the orbital that it fills, in the distorted cell with that orbital empty, since r²SCAN would spread it out, and moves with the conduction-band bottom from r²SCAN to HSE06. The level (+1/0) isn't given: a further electron may well be held like the one before it, but this method can't show how deeply. It isn't known whether the defect can turn negative.", "At a charge of +2, it has 4 Se at 2.53 Å, where Zn had 4 Se at 2.45 Å. At a charge of +1 the defect has the localised electron. 75% of its orbital is on one Hf. The Hf's 4 bonds to Se, of 2.53 Å, lengthen by 0.03 Å.", "At a charge of +1 the defect can capture a hole from the valence-band top, which frees 1.66 eV. The atoms then move, by 1.7 amu^½ Å in mass-weighted distance, and give 0.26 eV to phonons, so the emission peaks at 1.40 eV. Of that relaxation, 0.11 eV is the correction for the cell's size, mostly for the ions' polarisation beyond it. The motion and its forces are only those within the cell. By the forces that set off that motion, the phonons' mean energy is 24 meV, and so the Huang–Rhys factor is 11. That makes the band 0.19 eV wide at half its height in the cold, and 0.28 eV at 300 K. The two states' parabolas cross 1.8 eV up, which is the classical barrier to capture without light. Any error in HSE06's gap passes into these energies. Stiff modes rule the phonons' mean energy, so the Huang–Rhys factor is a lower bound. This isn't the light of a transition within Hf's own d or f shells, which wasn't calculated. In our tests of an earlier version of this method in GaN, emission peaks were 0.15 to 0.9 eV too low, or 4 to 26% of its gap.", "Where Hf has a partly filled d or f shell, its levels are less sure, since r²SCAN misplaces such a shell.", "These further numbers aren't settled. By r²SCAN's own states, at +2, +1, 0, −1, −2, −3 and −4, without the trapped one, (+1/0) lies 0.07 eV inside the conduction band.", "These numbers aren't settled, and are only for information. With the Fermi level at the valence-band top, the formation energy came out at 2.94 eV or less at a charge of 0. A bound isn't a run's energy, but that of the next charge with a weakly bound carrier added.", "With the Fermi level at the valence-band top, the formation energy is 5.88 eV at a charge of −1, 8.93 eV at −2, 12.50 eV at −3 and 15.72 eV at −4. By these runs those charges are never stable, and in a larger cell the defect may not keep them.", "With the Fermi level less than 0.56 eV above the valence-band top its energy is below zero, so it would form until it had pushed the Fermi level back.", "HSE06 often makes so wide a gap too narrow, by a few tenths of an eV or, in the widest, by over 2 eV, so levels may lie further from one edge or both than is given, and one just inside the true gap may be missed. The edges' error also passes into the formation energies of charged states, and of those with a shallow or localised carrier.", "The chemical potentials rest on energies at 0 K in r²SCAN, by our DFT code, of the elements, the host and any competing phases, each relaxed within its symmetry and searched for lower magnetic states in small cells. Those phases were picked from lists of known and predicted crystals by earlier calculations and learned potentials' estimates, so one may have been missed. Unmeasured cells that seem to be only the host with a little of the guest weren't counted."], "on HSE06": ["Our DFT code then relaxed the perfect cell and nine of the defect's structures in HSE06, on the same lattice. The perfect cell's atoms hardly moved. The valence-band top is the perfect cell's highest level, moved by HSE06's step from its k-point to the true top, and the gap of 2.4 eV is HSE06's by our DFT code.", "At each structure's end our DFT code searched for a lower electronic state, with the net spin free. The atoms were held in that search, so it can miss a state that is lower only once they have moved. For the states that count it found none more than 0.03 eV lower.", "With r²SCAN, VASP also relaxed the states that are stable or nearly so in a larger supercell, of 128 atoms whose images lie 16.0 Å apart, and corrected them likewise. That changed their energies by −0.01 eV at +2, +0.03 eV at +1 and −0.01 eV at 0. HSE06 wasn't run in that cell, and its energies at those charges are given the same changes. Any other charge takes the change of the nearest one that was repeated without a trapped carrier. Where its own electron is spread and not trapped, that state takes the change of the one without it.", "As the Fermi level rises through the gap, the defect's charge goes from +2 to +1, then 0. (+2/+1) lies 1.76 eV above the valence-band top and 0.66 eV below the conduction-band bottom. (+1/0) isn't settled: at a charge of 0, a further electron may well be held like the one before it, but this method can't show by how much. It isn't known whether the defect can turn negative.", "Counting from the valence-band top, the study from r²SCAN's energies, in the same gap, has (+2/+1) at 1.66 eV; (+1/0) not settled. That study's energy at a charge of +1 isn't plain r²SCAN's, whose self-interaction tends to spread a carrier. The trapped electron's energy is taken from its orbital, as calculated in the same structure without that carrier.", "At a charge of +2, it has 4 Se at 2.53 Å, where Zn had 4 Se at 2.45 Å. At a charge of +1, with one unpaired electron and 70% of the atoms' spin on one Hf, it has 4 Se at 2.57 Å, where Zn had 4 Se at 2.45 Å.", "The defect's own relaxation in HSE06 gained 0.00 eV at +2, 0.01 eV at +1, 0.01 eV at 0, 0.02 eV at −1, 0.03 eV at −2, 0.03 eV at −3 and 0.18 eV at −4. With self-interaction taken out, the study in r²SCAN traps an electron 0.76 eV from the conduction-band bottom, at a charge of +1. Methods can differ by half an eV or more on such a carrier, even on one structure.", "At a charge of +1 the defect can capture a hole from the valence-band top, which frees 1.76 eV. The atoms then move, by 1.9 amu^½ Å in mass-weighted distance, and give 0.31 eV to phonons, so the emission peaks at 1.45 eV. Of that relaxation, 0.13 eV is the correction for the cell's size, mostly for the ions' polarisation beyond it. The motion and its forces are only those within the cell. By the forces that set off that motion, the phonons' mean energy is 25 meV, and so the Huang–Rhys factor is 13. That makes the band 0.21 eV wide at half its height in the cold, and 0.31 eV at 300 K. The two states' parabolas cross 1.7 eV up, which is the classical barrier to capture without light. Any error in HSE06's gap passes into these energies. Stiff modes rule the phonons' mean energy, so the Huang–Rhys factor is a lower bound. This isn't the light of a transition within Hf's own d or f shells, which wasn't calculated. This hybrid's light, as it's calculated here, wasn't checked against measurement.", "Where Hf has a partly filled d or f shell, its levels are less sure, since its starting structures and spins come from semilocal functionals, and a hybrid too can misplace such a shell.", "These further numbers aren't settled. By HSE06's own states, at +2, +1, 0, −1, −2, −3 and −4, (+1/0) lies 0.13 eV inside the conduction band.", "HSE06 often makes so wide a gap too narrow, by a few tenths of an eV or, in the widest, by over 2 eV, so levels may lie further from one edge or both than is given, and one just inside the true gap may be missed."], "on DD-RSH-CAM": ["Our DFT code then relaxed the perfect cell and nine of the defect's structures in DD-RSH-CAM, on the same lattice. The perfect cell's atoms hardly moved. The valence-band top is the perfect cell's highest level, moved by DD-RSH-CAM's step from its k-point to the true top, and the gap of 3.1 eV is DD-RSH-CAM's by our DFT code. DD-RSH-CAM's share of exact exchange falls from 100% at short range to 16% at long range, which is the inverse of the crystal's electronic permittivity, and is half way between at 0.4 Å.", "At each structure's end our DFT code searched for a lower electronic state, with the net spin free. The atoms were held in that search, so it can miss a state that is lower only once they have moved. For the states that count it found none more than 0.03 eV lower.", "With r²SCAN, VASP also relaxed the states that are stable or nearly so in a larger supercell, of 128 atoms whose images lie 16.0 Å apart, and corrected them likewise. That changed their energies by −0.01 eV at +2, +0.03 eV at +1 and −0.01 eV at 0. DD-RSH-CAM wasn't run in that cell, and its energies at those charges are given the same changes. Any other charge takes the change of the nearest one that was repeated without a trapped carrier. Where its own electron is spread and not trapped, that state takes the change of the one without it.", "As the Fermi level rises through the gap, the defect's charge goes from +2 to +1, then 0. (+2/+1) lies 2.06 eV above the valence-band top and 1.02 eV below the conduction-band bottom. (+1/0) lies 2.88 eV above the valence-band top and 0.20 eV below the conduction-band bottom. No negative state was found to be stable in the gap (though the crossing (0/−1) lies only 0.30 eV inside the conduction band).", "Counting from the valence-band top, the study from r²SCAN's energies, in HSE06's gap of 2.4 eV, has (+2/+1) at 1.66 eV; (+1/0) not settled. That puts (+2/+1) 0.76 eV below HSE06's conduction-band bottom. That study's energy at a charge of +1 isn't plain r²SCAN's, whose self-interaction tends to spread a carrier. The trapped electron's energy is taken from its orbital, as calculated in the same structure without that carrier.", "At a charge of +2, it has 4 Se at 2.51 Å, where Zn had 4 Se at 2.45 Å. At a charge of +1, with one unpaired electron and 71% of the atoms' spin on one Hf, it has 4 Se at 2.57 Å, where Zn had 4 Se at 2.45 Å. At a charge of 0, with two unpaired electrons and 64% of the atoms' spin on one Hf, it has 4 Se at 2.58 Å, where Zn had 4 Se at 2.45 Å.", "The defect's own relaxation in DD-RSH-CAM gained 0.00 eV at +2, 0.01 eV at +1, 0.01 eV at 0, 0.05 eV at −1, 0.09 eV at −2, 0.08 eV at −3 and 0.24 eV at −4. With self-interaction taken out, the study in r²SCAN traps an electron 0.76 eV from the conduction-band bottom, at a charge of +1. Methods can differ by half an eV or more on such a carrier, even on one structure.", "At a charge of +1 the defect can capture a hole from the valence-band top, which frees 2.06 eV. The atoms then move, by 2.0 amu^½ Å in mass-weighted distance, and give 0.34 eV to phonons, so the emission peaks at 1.72 eV. Of that relaxation, 0.13 eV is the correction for the cell's size, mostly for the ions' polarisation beyond it. The motion and its forces are only those within the cell. By the forces that set off that motion, the phonons' mean energy is 26 meV, and so the Huang–Rhys factor is 13. That makes the band 0.22 eV wide at half its height in the cold, and 0.32 eV at 300 K. The two states' parabolas cross 2.2 eV up, which is the classical barrier to capture without light. Any error in DD-RSH-CAM's gap passes into these energies. Stiff modes rule the phonons' mean energy, so the Huang–Rhys factor is a lower bound. This isn't the light of a transition within Hf's own d or f shells, which wasn't calculated. This hybrid's light, as it's calculated here, wasn't checked against measurement.", "Where Hf has a partly filled d or f shell, its levels are less sure, since its starting structures and spins come from semilocal functionals, and a hybrid too can misplace such a shell."]}, "run_times": ["HSE06 single point, with a search for lower states, in our DFT code, 2 runs (54 atoms): 78 to 165 s each on 8 vCPUs (AMD EPYC).", "HSE06 relaxation, with a search for lower states, in our DFT code, 10 runs (54 atoms): 67 to 2,218 s each on 8 vCPUs (AMD EPYC, Intel Xeon).", "HSE06 band edges of the host in our DFT code (2 atoms): 4 s on 16 vCPUs (AMD EPYC).", "DD-RSH-CAM single point, with a search for lower states, in our DFT code, 2 runs (54 atoms): 110 to 207 s each on 8 vCPUs (AMD EPYC).", "DD-RSH-CAM relaxation, with a search for lower states, in our DFT code, 11 runs (54 atoms): 143 to 2,277 s each on 8 vCPUs (AMD EPYC, Intel Xeon).", "DD-RSH-CAM band edges of the host in our DFT code (2 atoms): 8 s on 16 vCPUs (AMD EPYC).", "HSE06 single point of a reference in our DFT code, 2 runs (2 atoms): 15 to 21 s each on 8 vCPUs (AMD EPYC).", "r²SCAN single point, with a search for lower states, in our DFT code, 3 runs (54 atoms): 35 to 47 s each on 8 vCPUs (AMD EPYC).", "r²SCAN single point of a reference in our DFT code, 2 runs (2 atoms): 4 to 7 s each on 8 vCPUs (AMD EPYC)."]}